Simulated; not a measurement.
{"formula": "Y3Fe5O12", "space_group": "Ia-3d", "property": "relaxed structure and ground state", "method": {"name": "vdW-DF2", "program": "VASP 6.6.1", "in_general": "The crystal is relaxed with density functional theory in VASP, a plane-wave PAW code, using vdW-DF2, a nonlocal van der Waals functional, with spin. DFT starts from a learned potential's guess (PET-MAD or PET-OMat) where that lies near the starting structure, and from the starting structure too where the guess goes far. A few collinear magnetic orders are tried wherever a moment survives, and the relaxation keeps the starting symmetry unless such an order lowers it. All this is at 0 K, for perfectly ordered crystals, without zero-point energy, spin–orbit coupling or a Hubbard U. VASP gives the energies, forces and stresses, and our own optimiser moves the atoms and the cell, with the stress corrected for the finite cutoff.", "caveats": ["This functional's exchange is a GGA's, which makes a magnetic insulator's gap far too narrow, or closes it. In our test rev-vdW-DF2 gave NiCl₂ 1.0 eV, where HSE06 gave 4.2."]}, "notes": ["This functional's exchange is a GGA's, which makes a magnetic insulator's gap far too narrow, or closes it. In our test rev-vdW-DF2 gave NiCl₂ 1.0 eV, where HSE06 gave 4.2."], "values": {"volume_Å3_per_atom": 12.56, "density_g_per_cm3": 4.88, "formation_energy_eV_per_atom": -2.514, "band_gap_eV": 0.67, "least_direct_gap_eV": 0.67, "magnetic_order": "ferrimagnetic", "net_spin_moment_μB_per_formula_unit": 5.0, "largest_atomic_spin_moment_μB": 3.56}, "structure": {"cell": {"a": 12.62}, "sites": [["Y", "24c", 0.125, 0, 0.25], ["Fe", "16a", 0, 0, 0], ["Fe", "24d", 0.375, 0, 0.25], ["O", "96h", 0.0271, 0.0566, 0.6509]], "relaxed_in": "vdW-DF2", "starting_structure": "a measured one from the Crystallography Open Database", "before_relaxation": {"space_group": "Ia-3d", "cell": {"a": 12.375}, "sites": [["Y", "24c", 0.125, 0, 0.25], ["Fe", "16a", 0, 0, 0], ["Fe", "24d", 0.375, 0, 0.25], ["O", "96h", 0.0269, 0.057, 0.6501]]}}, "measured": ["Measured at an unlisted temperature: a = 12.375 Å (Nakatsuka et al., Acta Crystallographica B, 1995; COD 2101364). The relaxed volume is 6.1% larger. In the measured cell, the relaxed fractional coordinates put every atom within 0.02 Å of its measured place."], "notes_on_the_results": {"notes": ["Relaxed Y₃Fe₅O₁₂: space group Ia-3d, 80 atoms in the primitive cell, 12.56 Å³ per atom, 4.88 g/cm³", "Neighbours: Y has 8 O (4 at 2.40 and 4 at 2.49 Å). Fe1 has 6 O at 2.06 Å [FeO₆ octahedron, angles 84 to 96°]. Fe2 has 4 O at 1.90 Å [FeO₄ tetrahedron, angles 99 to 115°]. O has 2 Fe at 1.90 and 2.06 Å (126° apart) and 2 Y at 2.40 and 2.49 Å. The shortest Y–Fe distance is 3.15 Å, Fe–Fe 3.53 Å and Y–Y 3.86 Å.", "Formation energy: −2.514 eV per atom, from hcp Y (space group P6_3/mmc), ferromagnetic bcc Fe (space group Im-3m) and O₂ molecules.", "Magnetism: undecided, since a doubled cell would be over our limit of 80 atoms, and so no order that alternates from cell to cell was tried. The results here are for the lowest order that was found without doubling the cell, which is ferrimagnetic, with a net moment of 5.00 μB per formula unit (μ₀M = 0.232 T). Spins are opposed in all of the Fe1–Fe2 pairs at 3.53 Å and in none of the Fe2–Fe2 pairs at 3.86 Å. The moments within atomic spheres, whose radii are about 0.4 of each atom's shortest bond and so grow with it, are Fe1 −3.56, Fe2 3.33, O 0.09 μB.", "This is the lowest state found from 12 collinear starts. On the structure relaxed from parallel spins, rougher runs with fewer k-points give the states these energies in meV per Fe, by the share of Fe1–Fe2 pairs that are opposed: this order (all at 3.54 Å), −382; half at 3.54 Å, −220; parallel, 0; no moments, +623. With each relaxed and with the full k-points, this state lies 389 meV per Fe below parallel spins. In the list, the states at 0 and +623 are metals.", "Band gap (vdW-DF2): 0.67 eV, direct, at Γ. Both edges belong to the majority spin."]}, "run_times": {"this_calculation": ["The learned potential PET-OMat, first guess at the structure, which DFT may not use (80 atoms): 10 s on 4 vCPUs (Intel Xeon).", "VASP, vdW-DF2 single point, 16 runs (80 atoms): from 35 min to 7.3 h (both of those: 2×2×2 k-mesh, spin-polarised, light settings) on 32 vCPUs, summing to 46 h.", "The learned potential PET-OMat, finite-difference Hessian to precondition DFT's relaxation, 3 runs (80 atoms): 13 to 19 s each on 4 vCPUs (AMD EPYC), summing to 47 s.", "VASP, vdW-DF2 relaxation, 2 runs (80 atoms, 3×3×3 k-mesh, spin-polarised): 6.2 h (5 steps) and 9.9 h (6 steps) on 32 vCPUs.", "VASP, vdW-DF2 relaxation, unfinished (80 atoms, 3×3×3 k-mesh, spin-polarised): 5.0 h on 32 vCPUs (AMD EPYC).", "VASP, vdW-DF2 single point, unfinished (80 atoms, 4×4×4 k-mesh, spin-polarised): 10 h on 32 vCPUs (AMD EPYC).", "VASP, vdW-DF2 single point with band energies (80 atoms, 3×3×3 k-mesh, bands at 24 k-points, spin-polarised): 5.8 h on 32 vCPUs (AMD EPYC).", "Together these used 2662 vCPU-hours."]}}